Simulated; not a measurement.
{"formula": "YScV2O8", "space_group": "I-4m2", "property": "refractive index and optical absorption", "method": {"name": "r²SCAN by independent particles, moved to HSE06's gap, without excitons, local fields, phonons or spin–orbit coupling", "program": "dft", "known_error": "In our tests on 54 crystals with direct gaps over 1.2 eV, it missed the refractive index measured below the gap by 3% on average, while Abbe numbers were about a quarter too high, and absorption near the edge was often only half the measured."}, "notes": ["The onsets share the error of HSE06's gap. In our tests on 35 oxides of early transition metals to which it gave over 4 eV, HSE06's gap was always wider than the measured one, mostly an edge of absorption, by 1.0 eV on average.", "The remaining notes are on the crystal's structure and ground state.", "In our tests on thirteen oxides of pentavalent V, the gap in r²SCAN was from 13% narrower than the measured one to 30% wider, and more often wider."], "structure": {"cell": {"a": 6.968, "c": 6.186}, "sites": [["Y", "2a", 0, 0, 0], ["Sc", "2c", 0, 0.5, 0.25], ["V", "2b", 0, 0, 0.5], ["V", "2d", 0, 0.5, 0.75], ["O", "8i", 0.1923, 0, 0.6717], ["O", "8i", 0.3169, 0, 0.0685]], "relaxed_in": "r²SCAN", "starting_structure": "a calculated one, made by putting other elements into a structure from the Materials Project or the Crystallography Open Database and relaxing it with the learned potential PET-OMat"}, "values": {"refractive_index_at_long_wavelengths": 2.09, "electronic_permittivity": 4.37, "refractive_index_at_589_nm": 2.15, "refractive_index_at_589_nm_by_polarisation": {"across c": 2.08, "along c": 2.28}, "birefringence_at_long_wavelengths": 0.176, "birefringence_at_589_nm": 0.192, "abbe_number": 26, "onset_of_direct_absorption_at_1_per_μm_eV": 4.7, "onset_above_band_gap_eV": 0.4, "onset_of_direct_absorption_at_10_per_μm_eV": 5.12, "direct_absorption_at_589_nm_per_μm": 0, "efficiency_of_an_ideal_solar_cell_0.5_μm_thick_by_direct_absorption_percent": 0.0}, "ground_state": {"method": "r²SCAN", "program": "dft", "energy_above_hull_meV_per_atom": 17, "magnetic_order": "none"}, "notes_on_the_results": {"notes": ["Every transition is moved up by 1.15 eV, which makes the least direct gap 4.31 eV, as in HSE06. That is also its band gap.", "The transition across r²SCAN's least direct gap, at Γ, is forbidden or nearly so: its Kane energy 2|p|²/m is under 0.01 eV. The first transition at that point whose mean Kane energy is 1 eV or more lies 0.49 eV higher.", "Direct absorption that is under 1 per μm, but can still matter in a thick piece, begins at the least direct gap of 4.31 eV.", "The polarisations' onsets lie close together: their spread, from where one reaches 1 per μm to where all do, is 0.08 eV.", "Up to 11 eV, the mean ε₂, smoothed, has peaks of 6.2 at 5.5 eV, 4.8 at 6.2 eV, 7.6 at 8.2 eV and 3.9 at 10.8 eV."]}, "run_times": {"this_property": ["HSE06 single point (12 atoms, 32 k-points): 10 s on 16 vCPUs (Intel Xeon).", "r²SCAN single point with independent-particle optics, 2 runs (12 atoms, 5×5×5 k-mesh): 15 s (1 k-point for the optics, 39 empty bands) and 93 s (54 empty bands) on 4 vCPUs (AMD EPYC).", "Together these used 9.9 vCPU-minutes."]}}